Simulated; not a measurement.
{"formula": "La4Hf3O12", "space_group": "P-1", "property": "relaxed structure and formation energy", "method": {"name": "r²SCAN", "program": "dft", "known_error": "On oxides and halides in our tests, it missed measured formation enthalpies by 0.07 eV per atom and volumes by 1% on average. Its competing phases and elements may have used any of our builds. Put on one zero, their energies agreed within 0.13 meV per atom in nine of ten, but about one magnetic run in fifty ended in another state."}, "notes": ["A learned potential took the relaxation's first steps, and DFT finished it. No distortion of lower symmetry was looked for, except any that an order of spins or orbitals brings, so the crystal may be unstable against one.", "The values with spin–orbit coupling rest on a further run, with no atom moved. All the others leave it out.", "The hull is built from a list of measured and predicted phases of these elements, in the same method. Most of those were relaxed by a learned potential and then loosely by DFT, which in a few left the potential's cell as it was.", "In our tests the cohesive energies of 22 transition metals missed by 0.4 eV per atom on average, and a compound carries its elements' errors in proportion.", "A label such as La1 counts that element's sites, in the structure's order.", "The formation energy is relative to double hcp La, hcp Hf and O₂ molecules.", "Our list of phases has no other structure of this formula, so none was compared.", "The gap in r²SCAN is typically 20 to 30% too narrow, by our tests."], "values": {"formation_energy_eV_per_atom": -3.739, "energy_above_hull_meV_per_atom": 87, "cohesive_energy_eV_per_atom": 7.37, "band_gap_eV": 4.2, "gap_is_direct": false, "least_direct_gap_eV": 4.31, "density_g_per_cm3": 7.66, "volume_Å3_per_atom": 14.64, "magnetic_order": "none", "formation_energy_with_spin_orbit_eV_per_atom": -3.737, "band_gap_with_spin_orbit_eV": 4.19, "least_direct_gap_with_spin_orbit_eV": 4.31, "dimensions_of_bonding": 3, "is_polar": false, "nearest_neighbours_Å": {"Hf–O": 2.07, "La–O": 2.3}, "neighbours": {"La1, La2, La3 and La4": "7 O at 2.30 to 2.71 Å", "Hf1": "7 O at 2.07 to 2.38 Å", "Hf2 and Hf3": "6 O at 2.07 to 2.19 Å", "O1, O8 and O9": "2 Hf at 2.08 to 2.22 Å and 2 La at 2.31 to 2.63 Å", "O2, O3, O4, O7 and O10": "1 Hf at 2.07 to 2.15 Å and 3 La at 2.30 to 2.66 Å", "O5": "2 Hf at 2.12 and 2.38 Å and 2 La at 2.39 and 2.43 Å", "O6 and O11": "2 Hf at 2.08 to 2.27 Å (130 to 148° apart) and 2 La at 2.57 to 2.71 Å", "O12": "2 Hf at 2.07 and 2.11 Å (150° apart) and 1 La at 2.48 Å"}, "shortest_distances_of_other_pairs_Å": {"Hf–Hf": 3.44, "La–Hf": 3.53, "La–La": 3.66}, "lowest_mixture_of_other_formulas": [{"formula": "La2Hf2O7", "space_group": "Fd-3m", "share_of_atoms": 0.868, "formation_energy_eV_per_atom": -3.848, "structure_is_from": "the Materials Project"}, {"formula": "La2O3", "space_group": "P-3m1", "share_of_atoms": 0.132, "formation_energy_eV_per_atom": -3.683, "structure_is_from": "the Materials Project"}], "energy_above_that_mixture_meV_per_atom": 87}, "structure": {"cell": {"a": 6.576, "b": 6.736, "c": 13.08, "alpha": 98.79, "beta": 98.36, "gamma": 99.41}, "sites": [["La", "2i", 0.1232, 0.1275, 0.3977], ["La", "2i", 0.1896, 0.3893, 0.6824], ["La", "2i", 0.2161, 0.3931, 0.1798], ["La", "2i", 0.3493, 0.7058, 0.9565], ["Hf", "2i", 0.1059, 0.1371, 0.9021], ["Hf", "2i", 0.3533, 0.6646, 0.451], ["Hf", "2i", 0.4827, 0.9887, 0.7458], ["O", "2i", 0.0501, 0.8431, 0.9581], ["O", "2i", 0.0533, 0.399, 0.8465], ["O", "2i", 0.1026, 0.8133, 0.4628], ["O", "2i", 0.1142, 0.4459, 0.3472], ["O", "2i", 0.1755, 0.0528, 0.7288], ["O", "2i", 0.2041, 0.0186, 0.2017], ["O", "2i", 0.3092, 0.3778, 0.0161], ["O", "2i", 0.3366, 0.4185, 0.5303], ["O", "2i", 0.4109, 0.0664, 0.9002], ["O", "2i", 0.4228, 0.6905, 0.7806], ["O", "2i", 0.4408, 0.7239, 0.3068], ["O", "2i", 0.4962, 0.8611, 0.5935]], "relaxed_in": "r²SCAN", "before_relaxation": {"source": "a guess, made by putting other elements into another crystal's structure, and relaxing or resizing it with learned potentials", "space_group": "P-1", "cell": {"a": 6.571, "b": 6.685, "c": 13.124, "alpha": 98.61, "beta": 98.88, "gamma": 99.3}, "sites": [["La", "2i", 0.1215, 0.1275, 0.3969], ["La", "2i", 0.1903, 0.391, 0.6814], ["La", "2i", 0.2164, 0.3949, 0.1792], ["La", "2i", 0.3495, 0.7052, 0.9547], ["Hf", "2i", 0.1056, 0.1358, 0.9017], ["Hf", "2i", 0.3555, 0.667, 0.4513], ["Hf", "2i", 0.4832, 0.9908, 0.7461], ["O", "2i", 0.0519, 0.8436, 0.9587], ["O", "2i", 0.0574, 0.4012, 0.8457], ["O", "2i", 0.1028, 0.811, 0.4634], ["O", "2i", 0.1152, 0.4456, 0.3456], ["O", "2i", 0.1753, 0.0527, 0.7293], ["O", "2i", 0.2022, 0.0163, 0.2004], ["O", "2i", 0.3071, 0.3761, 0.0161], ["O", "2i", 0.3356, 0.4179, 0.5293], ["O", "2i", 0.4146, 0.0669, 0.9], ["O", "2i", 0.4245, 0.6907, 0.7791], ["O", "2i", 0.4418, 0.7227, 0.3066], ["O", "2i", 0.4984, 0.8646, 0.5933]]}}, "notes_on_the_results": {"notes": ["Through its 7 O, La1 shares edges with 4 La and 4 Hf, and corners with 1 La and 3 Hf. Through their 7 O, La2 to La4 each share edges with 5 La and 4 Hf, and corners with 1 La and 2 Hf. Through its 7 O, Hf1 shares edges with 7 La and 2 Hf, and corners with 2 La and 1 Hf. Through its 6 O, Hf2 shares edges with 5 La and 1 Hf, and corners with 3 La and 2 Hf (Hf–O–Hf 130 to 150°). Through its 6 O, Hf3 shares edges with 4 La and 1 Hf, and corners with 4 La and 3 Hf (Hf–O–Hf 130 to 150°).", "The relaxed crystal is itself among the listed phases, one built by analogy with a form of Lu₄Hf₃O₁₂.", "No moments survive from a start with parallel spins.", "The band gap is indirect, from the zone-boundary point k = (0, 0.5, −0.5) to Γ. The least direct gap lies at Γ. Here k is in the reciprocal axes of the conventional cell."]}, "run_times": {"relaxation_and_ground_state": ["The learned potential PET-MAD, first guess at the structure, which DFT may not use (38 atoms): 19 s on 4 vCPUs (AMD EPYC).", "r²SCAN single point, 2 runs (38 atoms): 12 s (18 k-points, spin-polarised) and 28 s (84 k-points) on 16 vCPUs (AMD EPYC).", "r²SCAN single point (38 atoms, 12 k-points): 35 s on 4 vCPUs (AMD EPYC).", "r²SCAN relaxation (38 atoms, 18 k-points, 8 steps): 26 s on 16 vCPUs (AMD EPYC).", "r²SCAN single point with band energies, 2 runs (38 atoms, 18 k-points): 19 s (bands at 30 k-points) and 50 s (bands at 104 k-points) on 16 vCPUs (AMD EPYC).", "r²SCAN+SOC single point with band energies (38 atoms, 12 k-points, bands at 11 k-points): 46 s on 16 vCPUs (AMD EPYC).", "Together these used 52 vCPU-minutes."]}}